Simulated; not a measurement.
{"formula": "Mg2SeS", "space_group": "P-4m2", "property": "second-order optical susceptibility", "method": {"name": "r²SCAN perturbation theory to third order, for the electrons at low frequency with the ions held", "program": "The DFT code, with our own scripts for the figures over directions", "known_error": "In our tests on 17 crystals with gaps over 1.5 eV in r²SCAN, a main entry was typically 15% from the one measured with infrared light and at worst 3 times it, in NaNO₂, and small entries were far rougher."}, "notes": ["The response has local fields but no excitons, and keeps r²SCAN's own gap, which is about 3.5 eV on its k-mesh, though a mesh can miss the band edges.", "d is half of χ⁽²⁾, in Voigt's notation with x, y and z along a, b and c. Symmetry, and Kleinman's at low frequency, gives the entries that aren't listed, and all change sign in the inverted crystal.", "A powder's d is Kurtz and Perry's root mean square over orientations, which ignores phase matching. The largest d is a size, without its sign.", "Miller's ratio is the powder's d over the cube of the mean linear susceptibility.", "A direction in square brackets is a lattice vector's.", "The remaining notes are on the crystal's structure and ground state.", "The gap in r²SCAN is typically 20 to 30% too narrow, by our tests."], "values": {"powder_d_pm_per_V": 1.93, "largest_d_with_pump_and_harmonic_polarised_alike_pm_per_V": 2.64, "light_polarised_for_that_d": "along [201]", "d_pm_per_V": {"d31": 2.29}, "refractive_indices_for_light_polarised": {"across c": 2.002, "along c": 2.003}, "miller_ratio_pm_per_V": 0.071}, "structure": {"cell": {"a": 4.106, "c": 5.797}, "sites": [["Mg", "2g", 0, 0.5, 0.2627], ["Se", "1a", 0, 0, 0], ["S", "1c", 0.5, 0.5, 0.5]], "relaxed_in": "r²SCAN", "starting_structure": "a calculated one from the Materials Project"}, "ground_state": {"method": "r²SCAN", "program": "dft", "energy_above_hull_meV_per_atom": 26, "magnetic_order": "none"}, "run_times": {"this_property": ["r²SCAN DFPT Raman tensors and χ⁽²⁾ with their ground state (4 atoms, 48 k-points, 384-point k-mesh for the density and further k-points of its own for the field's response): 51 s on 16 vCPUs (Intel Xeon)."]}}